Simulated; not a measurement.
{"formula": "MoSi2", "space_group": "P6_222", "property": "self-trapping of a carrier as a small polaron", "of": {"carrier": "electron"}, "method": {"name": "r²SCAN supercell at one k-point, searched from several distortions in PBEsol, with the carrier's self-interaction avoided by taking its energy from an orbital of the distorted, neutral cell and its forces from a run with a twentieth of it", "program": "VASP 6.6.1, with our DFT code for the permittivities", "known_error": "In 34 cases in oxides and halides, of which only three were free holes, it agreed with measurement on whether a carrier traps itself."}, "notes": ["A starting distortion around a single atom was calculated for Mo, and for no other element.", "The remaining notes are on the crystal's structure and ground state.", "A real form can lie above another if it is made at high pressure or temperature. DFT can also misrank two forms, as r²SCAN puts rutile above anatase, and hcp Co above bcc.", "In an intermetallic compound, boride, carbide or silicide of a transition metal, the gap in r²SCAN can be too wide as well as too narrow."], "values": {"trapping_energy_eV": 0.0}, "structure": {"cell": {"a": 4.584, "c": 6.576}, "sites": [["Mo", "3c", 0.5, 0, 0], ["Si", "6i", 0.1639, 0.3278, 0]], "relaxed_in": "r²SCAN", "starting_structure": "a calculated one from the Materials Project"}, "ground_state": {"method": "r²SCAN", "program": "our DFT code", "energy_above_hull_meV_per_atom": 30, "magnetic_order": "none"}, "notes_on_the_results": {"notes": ["The supercell has 72 atoms, and its images lie 10.3 Å apart. In that cell, at one mean-value k-point, away from Γ, VASP relaxed two starting distortions with PBEsol, in which none bound the electron, and then the likeliest of them with r²SCAN. In r²SCAN, at that k-point, the undistorted cell's lowest empty orbital is 65% on Mo and 35% on Si, counting only what lies within spheres about the atoms, which would miss much of it if it is s-like.", "No self-trapped electron was found. From the likeliest starting structure it spread too far to count as localised in both functionals, even when the forces that it exerts on the atoms were artificially increased. So the trapping energy is given as 0. A large polaron, wider than the cell, isn't ruled out.", "The remaining notes are on the crystal's structure and ground state.", "The crystal lies 30 meV per atom above another structure of this formula, a measured one (COD 1010282) in space group I4/mmm."]}, "run_times": {"this_property": ["Our DFT code, r²SCAN single point (9 atoms, 100 k-points): 3 s on 4 vCPUs (Intel Xeon 6975P-C).", "Our DFT code, r²SCAN DFPT Γ-point phonons, permittivity and Born charges with their ground state (9 atoms, 384 k-points, 1,152-point k-mesh for the density and further k-points of its own for the field's response): 2.8 min on 4 vCPUs (Intel Xeon Platinum 8488C)."]}}